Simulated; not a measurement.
{"formula": "Sr2Zn(OH)6", "space_group": "P2_1/c", "property": "phonon spectrum", "method": {"name": "harmonic phonons by finite displacements in r²SCAN", "program": "The DFT code for the forces and phonopy 4.13 for the interpolation, with our own scripts for the force constants and sums", "known_error": "In our tests of r²SCAN on insulators without moments, the highest optical frequency at Γ, without any longitudinal shift, was typically 1.3% from the measured one (91 crystals) and the entropy at 298 K 1.2% (62), with nine in ten within about 6 and 4%, but one soft polar mode was 30% too low."}, "notes": ["The force constants are from frozen waves at 8 distinct wavevectors, on a superlattice that is at least 11 Å across.", "The LO–TO splitting is from Born charges and ε∞ found by perturbation theory with r²SCAN.", "The optical frequencies at Γ are without the shift of the longitudinal modes.", "The sums over the modes are given whether or not the crystal survives to each temperature, and leave out anharmonicity and thermal expansion.", "An instability between the calculated wavevectors could be missed, as could a weak one to a uniform strain.", "The Debye temperature is that of a Debye spectrum with the same mean frequency, and can lie far from the usual one, which rests on the sound waves.", "The dispersion's lines are in the reciprocal axes of the conventional cell, and run from Γ up to the wave that doubles the primitive cell. A point with * is interpolated, which is least sure for the lowest branches, and can make a real mode imaginary. At ζ = 0 the longitudinal modes have their shift for that direction.", "Wavevectors q are in the reciprocal axes of the conventional cell.", "The remaining notes are on the crystal's structure and ground state.", "The gap in r²SCAN is typically 20 to 30% too narrow, by our tests."], "structure": {"cell": {"a": 5.716, "b": 6.184, "c": 9.849, "beta": 124.78}, "sites": [["Sr", "4e", 0.2812, 0.0753, 0.746], ["Zn", "2a", 0, 0, 0], ["O", "4e", 0.1415, 0.0314, 0.2473], ["O", "4e", 0.2172, 0.7191, 0.0484], ["O", "4e", 0.3878, 0.2107, 0.0556], ["H", "4e", 0.2906, 0.5755, 0.8093], ["H", "4e", 0.3029, 0.7177, 0.9874], ["H", "4e", 0.2868, 0.1818, 0.469]], "relaxed_in": "r²SCAN", "starting_structure": "a measured one from the Crystallography Open Database"}, "values": {"has_imaginary_modes": false, "highest_frequency_cm-1": 3685, "optical_frequencies_at_gamma_cm-1": [49, 53, 94, 95, 96, 111, 117, 117, 118, 127, 139, 140, 145, 148, 154, 160, 169, 171, 174, 193, 197, 209, 214, 217, 220, 234, 235, 244, 249, 251, 261, 265, 270, 272, 276, 280, 304, 306, 312, 318, 325, 333, 337, 344, 347, 361, 374, 421, 422, 429, 433, 631, 658, 692, 698, 699, 699, 719, 736, 741, 756, 757, 762, 781, 822, 824, 830, 874, 896, 927, 935, 963, 986, 988, 1010, 3584, 3586, 3594, 3596, 3634, 3635, 3635, 3641, 3666, 3669, 3670, 3671], "highest_longitudinal_frequency_at_gamma_cm-1": 3685, "frequencies_at_zone_boundary_cm-1": {"q = (1/2, 0, 0)": [43, 61, 66, 78, 88, 93, 94, 96, 99, 105, 118, 121, 125, 125, 137, 138, 152, 157, 159, 172, 184, 185, 192, 202, 206, 220, 226, 236, 241, 244, 248, 255, 256, 261, 272, 277, 280, 288, 299, 302, 311, 314, 315, 318, 323, 329, 339, 364, 368, 381, 426, 428, 429, 435, 632, 662, 674, 675, 688, 694, 700, 745, 748, 752, 752, 769, 808, 812, 825, 835, 900, 904, 938, 948, 964, 990, 991, 1019, 3584, 3585, 3592, 3600, 3634, 3636, 3636, 3638, 3670, 3670, 3674, 3684], "q = (1/2, 1/2, 0)": [46, 46, 78, 78, 91, 91, 99, 99, 105, 105, 112, 112, 132, 132, 147, 147, 155, 155, 171, 171, 178, 178, 191, 191, 213, 213, 221, 221, 229, 229, 253, 253, 264, 264, 277, 277, 285, 285, 292, 292, 314, 314, 322, 322, 330, 330, 350, 350, 374, 374, 420, 420, 436, 436, 646, 646, 672, 672, 687, 687, 729, 729, 747, 747, 767, 767, 803, 803, 838, 838, 896, 896, 943, 943, 974, 974, 1009, 1009, 3585, 3585, 3597, 3597, 3636, 3636, 3636, 3636, 3671, 3671, 3676, 3676], "q = (0, 1/2, 0)": [48, 48, 75, 75, 80, 80, 104, 104, 108, 108, 117, 117, 125, 125, 146, 146, 153, 153, 155, 155, 178, 178, 190, 190, 213, 213, 222, 222, 234, 234, 246, 246, 260, 260, 268, 268, 282, 282, 291, 291, 318, 318, 332, 332, 339, 339, 346, 346, 364, 364, 432, 432, 440, 440, 643, 643, 694, 694, 699, 699, 732, 732, 742, 742, 767, 767, 814, 814, 832, 832, 879, 879, 933, 933, 975, 975, 1004, 1004, 3585, 3585, 3600, 3600, 3634, 3634, 3640, 3640, 3668, 3668, 3671, 3671], "q = (1/2, 1/2, 1/2)": [50, 50, 77, 77, 92, 92, 99, 99, 104, 104, 112, 112, 131, 131, 137, 137, 156, 156, 173, 173, 179, 179, 187, 187, 222, 222, 225, 225, 226, 226, 251, 251, 269, 269, 275, 275, 282, 282, 286, 286, 316, 316, 329, 329, 332, 332, 360, 360, 363, 363, 423, 423, 431, 431, 650, 650, 677, 677, 682, 682, 728, 728, 738, 738, 766, 766, 813, 813, 834, 834, 897, 897, 942, 942, 982, 982, 1004, 1004, 3585, 3585, 3597, 3597, 3635, 3635, 3636, 3636, 3672, 3672, 3675, 3675], "q = (0, 1/2, 1/2)": [53, 53, 72, 72, 83, 83, 91, 91, 100, 100, 120, 120, 138, 138, 149, 149, 157, 157, 163, 163, 164, 164, 192, 192, 211, 211, 213, 213, 243, 243, 247, 247, 262, 262, 266, 266, 278, 278, 308, 308, 312, 312, 322, 322, 341, 341, 341, 341, 366, 366, 435, 435, 441, 441, 648, 648, 695, 695, 696, 696, 731, 731, 745, 745, 766, 766, 804, 804, 832, 832, 880, 880, 933, 933, 978, 978, 1002, 1002, 3585, 3585, 3600, 3600, 3636, 3636, 3639, 3639, 3669, 3669, 3670, 3670], "q = (1/2, 0, 1/2)": [53, 53, 73, 73, 82, 82, 95, 95, 102, 102, 122, 122, 129, 129, 137, 137, 146, 146, 172, 172, 192, 192, 200, 200, 217, 217, 224, 224, 238, 238, 246, 246, 258, 258, 275, 275, 287, 287, 296, 296, 303, 303, 319, 319, 339, 339, 350, 350, 375, 375, 426, 426, 431, 431, 646, 646, 675, 675, 691, 691, 729, 729, 750, 750, 758, 758, 806, 806, 833, 833, 900, 900, 943, 943, 983, 983, 1004, 1004, 3585, 3585, 3596, 3596, 3634, 3634, 3637, 3637, 3670, 3670, 3679, 3679], "q = (0, 0, 1/2)": [54, 54, 58, 58, 72, 72, 91, 91, 108, 108, 119, 119, 128, 128, 145, 145, 163, 163, 165, 165, 168, 168, 197, 197, 210, 210, 222, 222, 246, 246, 256, 256, 261, 261, 264, 264, 282, 282, 295, 295, 318, 318, 326, 326, 338, 338, 342, 342, 386, 386, 417, 417, 437, 437, 646, 646, 694, 694, 699, 699, 736, 736, 751, 751, 758, 758, 802, 802, 828, 828, 896, 896, 932, 932, 976, 976, 1001, 1001, 3585, 3585, 3598, 3598, 3635, 3635, 3642, 3642, 3668, 3668, 3672, 3672]}, "dispersion_cm-1": {"(ζ, 0, 0)": {"ζ = 0": [0, 0, 0, 53, 85, 94, 95, 96, 117, 117, 118, 118, 127, 140, 145, 148, 154, 160, 161, 171, 174, 193, 197, 209, 214, 217, 219, 234, 235, 238, 244, 249, 251, 262, 265, 272, 276, 280, 292, 304, 312, 318, 325, 333, 337, 344, 344, 350, 361, 374, 422, 429, 432, 433, 631, 658, 692, 698, 699, 699, 736, 741, 755, 756, 762, 769, 781, 824, 826, 830, 876, 896, 927, 935, 969, 986, 988, 1010, 3584, 3586, 3596, 3600, 3635, 3635, 3640, 3641, 3666, 3670, 3671, 3675], "ζ = 1/4*": [42, 44, 58, 68, 78, 82, 95, 104, 107, 113, 115, 119, 124, 131, 141, 144, 151, 159, 168, 172, 172, 188, 195, 208, 209, 216, 225, 230, 241, 241, 245, 251, 255, 258, 268, 273, 280, 289, 296, 304, 306, 316, 318, 326, 332, 338, 345, 352, 367, 377, 422, 429, 431, 435, 644, 646, 684, 686, 693, 699, 719, 745, 750, 751, 756, 770, 799, 816, 825, 833, 891, 897, 934, 941, 967, 988, 989, 1014, 3585, 3585, 3594, 3600, 3634, 3635, 3639, 3639, 3668, 3670, 3674, 3678], "ζ = 1/2": [43, 61, 66, 78, 88, 93, 94, 96, 99, 105, 118, 121, 125, 125, 137, 138, 152, 157, 159, 172, 184, 185, 192, 202, 206, 220, 226, 236, 241, 244, 248, 255, 256, 261, 272, 277, 280, 288, 299, 302, 311, 314, 315, 318, 323, 329, 339, 364, 368, 381, 426, 428, 429, 435, 632, 662, 674, 675, 688, 694, 700, 745, 748, 752, 752, 769, 808, 812, 825, 835, 900, 904, 938, 948, 964, 990, 991, 1019, 3584, 3585, 3592, 3600, 3634, 3636, 3636, 3638, 3670, 3670, 3674, 3684]}, "(0, ζ, 0)": {"ζ = 0": [0, 0, 0, 49, 65, 94, 95, 96, 111, 117, 117, 118, 127, 139, 140, 145, 149, 154, 160, 169, 174, 193, 195, 197, 209, 217, 220, 225, 234, 235, 244, 249, 253, 261, 266, 270, 272, 280, 304, 306, 307, 318, 324, 333, 334, 337, 347, 361, 363, 374, 421, 429, 433, 453, 631, 658, 692, 698, 699, 704, 719, 736, 745, 757, 758, 762, 819, 822, 824, 830, 874, 897, 927, 935, 963, 986, 989, 1010, 3584, 3586, 3594, 3604, 3634, 3635, 3639, 3641, 3666, 3669, 3670, 3673], "ζ = 1/4*": [35, 43, 54, 59, 64, 91, 98, 101, 110, 111, 115, 118, 125, 134, 144, 147, 148, 150, 159, 166, 176, 187, 192, 194, 211, 215, 220, 225, 234, 238, 239, 250, 258, 259, 267, 269, 278, 282, 293, 300, 316, 321, 325, 330, 334, 339, 345, 361, 361, 372, 419, 434, 436, 449, 634, 654, 691, 697, 698, 703, 723, 738, 744, 746, 761, 768, 815, 819, 828, 831, 874, 890, 929, 935, 967, 981, 996, 1009, 3584, 3586, 3596, 3603, 3634, 3634, 3639, 3641, 3667, 3668, 3670, 3673], "ζ = 1/2": [48, 48, 75, 75, 80, 80, 104, 104, 108, 108, 117, 117, 125, 125, 146, 146, 153, 153, 155, 155, 178, 178, 190, 190, 213, 213, 222, 222, 234, 234, 246, 246, 260, 260, 268, 268, 282, 282, 291, 291, 318, 318, 332, 332, 339, 339, 346, 346, 364, 364, 432, 432, 440, 440, 643, 643, 694, 694, 699, 699, 732, 732, 742, 742, 767, 767, 814, 814, 832, 832, 879, 879, 933, 933, 975, 975, 1004, 1004, 3585, 3585, 3600, 3600, 3634, 3634, 3640, 3640, 3668, 3668, 3671, 3671]}, "(0, 0, ζ)": {"ζ = 0": [0, 0, 0, 53, 59, 94, 95, 96, 117, 117, 118, 125, 127, 140, 145, 148, 154, 160, 167, 171, 174, 175, 193, 197, 209, 214, 217, 222, 235, 244, 249, 251, 253, 263, 265, 272, 276, 280, 304, 305, 312, 318, 325, 333, 337, 344, 345, 348, 361, 394, 422, 429, 429, 433, 631, 658, 694, 698, 699, 699, 736, 737, 741, 756, 761, 762, 781, 824, 824, 830, 896, 897, 927, 935, 969, 986, 988, 1010, 3584, 3586, 3596, 3599, 3635, 3635, 3641, 3642, 3666, 3670, 3671, 3673], "ζ = 1/4*": [30, 33, 49, 57, 60, 81, 89, 103, 113, 114, 115, 125, 128, 133, 145, 148, 158, 160, 165, 170, 171, 172, 195, 197, 208, 217, 218, 222, 240, 247, 249, 254, 254, 262, 266, 270, 279, 281, 300, 303, 312, 320, 324, 333, 334, 340, 344, 345, 373, 392, 419, 422, 433, 437, 635, 655, 694, 697, 699, 699, 736, 737, 744, 757, 758, 760, 788, 817, 826, 829, 896, 897, 928, 934, 971, 984, 991, 1008, 3584, 3586, 3596, 3599, 3635, 3635, 3641, 3642, 3667, 3669, 3671, 3672], "ζ = 1/2": [54, 54, 58, 58, 72, 72, 91, 91, 108, 108, 119, 119, 128, 128, 145, 145, 163, 163, 165, 165, 168, 168, 197, 197, 210, 210, 222, 222, 246, 246, 256, 256, 261, 261, 264, 264, 282, 282, 295, 295, 318, 318, 326, 326, 338, 338, 342, 342, 386, 386, 417, 417, 437, 437, 646, 646, 694, 694, 699, 699, 736, 736, 751, 751, 758, 758, 802, 802, 828, 828, 896, 896, 932, 932, 976, 976, 1001, 1001, 3585, 3585, 3598, 3598, 3635, 3635, 3642, 3642, 3668, 3668, 3672, 3672]}}, "density_of_states": {"bin_width_cm-1": 200, "percent_of_modes": [26, 29, 4, 14, 11, 2, 0, 0, 0, 0, 0, 0, 0, 0, 0, 0, 0, 4, 9]}, "mean_frequency_cm-1": 835, "mean_frequency_by_element_cm-1": {"Sr": 132, "Zn": 159, "O": 349, "H": 1669}, "debye_temperature_of_the_mean_frequency_K": 1602, "widest_gap_cm-1": 2565, "branch_groups": [{"branches": 50, "range_cm-1": [0, 409], "kinetic_energy_percent": {"O": 62, "Sr": 24, "Zn": 11}}, {"branches": 4, "range_cm-1": [415, 453], "kinetic_energy_percent": {"O": 86}}, {"branches": 2, "range_cm-1": [631, 662], "kinetic_energy_percent": {"H": 94}}, {"branches": 10, "range_cm-1": [671, 771], "kinetic_energy_percent": {"H": 95}}, {"branches": 4, "range_cm-1": [781, 838], "kinetic_energy_percent": {"H": 96}}, {"branches": 2, "range_cm-1": [874, 904], "kinetic_energy_percent": {"H": 96}}, {"branches": 2, "range_cm-1": [927, 948], "kinetic_energy_percent": {"H": 96}}, {"branches": 4, "range_cm-1": [963, 1019], "kinetic_energy_percent": {"H": 97}}, {"branches": 4, "range_cm-1": [3584, 3604], "kinetic_energy_percent": {"H": 94}}, {"branches": 4, "range_cm-1": [3634, 3644], "kinetic_energy_percent": {"H": 94}}, {"branches": 4, "range_cm-1": [3666, 3685], "kinetic_energy_percent": {"H": 94}}], "zero_point_energy_meV_per_atom": 155.3, "vibrational_free_energy_meV_per_atom": {"50 K": 155, "100 K": 153, "200 K": 145, "298 K": 130, "600 K": 54, "1000 K": -92}, "vibrational_entropy_J_per_K_mol_atoms": {"50 K": 1.5, "100 K": 4.9, "200 K": 11.8, "298 K": 17.4, "600 K": 29.8, "1000 K": 40.2}, "isochoric_heat_capacity_J_per_K_mol_atoms": {"50 K": 3.0, "100 K": 7.3, "200 K": 12.6, "298 K": 15.5, "600 K": 19.5, "1000 K": 21.2}, "isochoric_specific_heat_at_298_K_J_per_g_K": 0.681, "mean_on_site_force_constant_N_per_m": {"Sr": 122, "Zn": 148, "O": 335, "H": 271}, "rms_displacement_along_one_axis_at_298_K_Å": {"Sr": 0.097, "Zn": 0.124, "O": 0.113, "H": 0.161}, "rms_displacement_along_one_axis_at_0_K_Å": {"Sr": 0.043, "Zn": 0.05, "O": 0.067, "H": 0.136}, "rms_displacement_by_axis_at_298_K_Å": {"Sr": {"a": 0.101, "b": 0.091, "c": 0.103}, "Zn": {"a": 0.151, "b": 0.125, "c": 0.111}, "O": {"a": 0.12, "b": 0.108, "c": 0.108}, "H": {"a": 0.162, "b": 0.168, "c": 0.151}}}, "ground_state": {"method": "r²SCAN", "program": "dft", "energy_above_hull_meV_per_atom": 0, "magnetic_order": "none"}, "notes_on_the_results": {"notes": ["The zone's boundary is listed only where a wave doubles the cell. The softest mode there has 68% of its kinetic energy on Zn and 25% on Sr. Zn moves furthest."]}, "run_times": {"this_property": ["r²SCAN single point, 49 runs (30 atoms, 32 k-points): 16 to 27 s each on 4 vCPUs (AMD EPYC), summing to 18 min.", "r²SCAN single point, 164 runs (60 atoms, 16 k-points): 11 to 20 s each on 16 vCPUs, summing to 40 min.", "r²SCAN DFPT permittivity and Born charges with their ground state (30 atoms, 36 k-points, further k-points of its own for the field's response): 22 s on 16 vCPUs (Intel Xeon).", "phonopy, phonon spectrum and thermal properties from given force constants (30 atoms): 9 s on 4 vCPUs (AMD EPYC).", "phonopy, phonon density of states from given force constants (30 atoms): 4 s on 4 vCPUs (AMD EPYC).", "phonopy, phonon dispersion from given force constants (30 atoms): 2 s on 4 vCPUs (AMD EPYC).", "Together these used 12 vCPU-hours."]}}